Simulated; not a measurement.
{"series": "Permittivity and gap: a (111) superlattice of rock-salt MgO and another oxide, with 2 and 2 planes of cations in turn, stress-free", "what_changes": "that oxide", "about": "These values are gathered from the members' own records, and the series may have further members that aren't given here. A pair of members is compared in the methods that have both. The methods disagree on it if two put it in opposite orders, each by more than any stated margin, and it's otherwise too close to tell if one is within that margin. Signs are counted likewise. A percentage is null where the mean size is within the margin. Agreement between methods doesn't show that they're right.", "quantities": [{"quantity": "1000 over the static permittivity normal to the layers", "methods_and_checks": ["DFT in VASP at 0 K, in small ordered cells, from structures that the learned potential PET-MAD proposed. Each functional has its own relaxations. Of the checks against measurements that bear on such cells, r²SCAN+rVV10 passed 2 and missed none, as the members' records say. None was of a superlattice. Measured films of about Mg₁₃Be₃O₁₆ have a permittivity of 18 (Lee and others), nearly twice MgO's, which this method misses: r²SCAN+rVV10 gives about 9.6, against MgO's 9.5."], "members": [{"member": "CaO", "r²SCAN+rVV10": 78.2, "PBEsol": 72.7, "LDA": 77.0}, {"member": "ZnO", "r²SCAN+rVV10": 74.4, "PBEsol": 68.0, "LDA": 73.4}], "agreement": {"margin": 0.7, "all methods": {"on_each_member's_sign": {"agree": 2, "disagree": 0}, "on_each_pair's_order": {"agree": 1, "disagree": 0}}, "PBEsol against r²SCAN+rVV10": {"on_each_member's_sign": {"agree": 2, "disagree": 0}, "on_each_pair's_order": {"agree": 1, "disagree": 0}, "mean_difference": -5.95, "mean_absolute_difference_as_percent_of_the_mean_size": 7.8, "mean_absolute_difference_in_changes_between_members_as_percent_of_their_mean_size": 23.7}, "LDA against r²SCAN+rVV10": {"on_each_member's_sign": {"agree": 2, "disagree": 0}, "on_each_pair's_order": {"agree": 1, "disagree": 0}, "mean_difference": -1.1, "mean_absolute_difference_as_percent_of_the_mean_size": 1.4, "mean_absolute_difference_in_changes_between_members_as_percent_of_their_mean_size": 5.3}}}, {"quantity": "1000 over the mean static permittivity", "methods_and_checks": ["DFT in VASP at 0 K, in small ordered cells, from structures that the learned potential PET-MAD proposed. Each functional has its own relaxations. Of the checks against measurements that bear on such cells, r²SCAN+rVV10 passed 2 and missed none, as the members' records say. None was of a superlattice. Measured films of about Mg₁₃Be₃O₁₆ have a permittivity of 18 (Lee and others), nearly twice MgO's, which this method misses: r²SCAN+rVV10 gives about 9.6, against MgO's 9.5."], "members": [{"member": "CaO", "r²SCAN+rVV10": 76.9, "PBEsol": 71.8, "LDA": 76.5}, {"member": "ZnO", "r²SCAN+rVV10": 67.5, "PBEsol": 60.2, "LDA": 65.0}], "agreement": {"margin": 0.7, "all methods": {"on_each_member's_sign": {"agree": 2, "disagree": 0}, "on_each_pair's_order": {"agree": 1, "disagree": 0}}, "PBEsol against r²SCAN+rVV10": {"on_each_member's_sign": {"agree": 2, "disagree": 0}, "on_each_pair's_order": {"agree": 1, "disagree": 0}, "mean_difference": -6.2, "mean_absolute_difference_as_percent_of_the_mean_size": 8.6, "mean_absolute_difference_in_changes_between_members_as_percent_of_their_mean_size": 23.4}, "LDA against r²SCAN+rVV10": {"on_each_member's_sign": {"agree": 2, "disagree": 0}, "on_each_pair's_order": {"agree": 1, "disagree": 0}, "mean_difference": -1.45, "mean_absolute_difference_as_percent_of_the_mean_size": 2.0, "mean_absolute_difference_in_changes_between_members_as_percent_of_their_mean_size": 22.3}}}, {"quantity": "the permittivity between fields of ±1 MV/cm normal to the layers", "methods_and_checks": ["DFT in VASP at 0 K, in small ordered cells, from structures that the learned potential PET-MAD proposed. Each functional has its own relaxations. For such cells it has no check against measurements."], "members": [{"member": "CaO", "r²SCAN+rVV10": 12.7, "PBEsol": 13.7, "LDA": 12.9}, {"member": "ZnO", "r²SCAN+rVV10": 13.3, "PBEsol": 14.7, "LDA": 13.6}], "agreement": {"margin": 0.4, "all methods": {"on_each_member's_sign": {"agree": 2, "disagree": 0}, "on_each_pair's_order": {"agree": 1, "disagree": 0}}, "PBEsol against r²SCAN+rVV10": {"on_each_member's_sign": {"agree": 2, "disagree": 0}, "on_each_pair's_order": {"agree": 1, "disagree": 0}, "mean_difference": 1.2, "mean_absolute_difference_as_percent_of_the_mean_size": 9.2, "mean_absolute_difference_in_changes_between_members_as_percent_of_their_mean_size": 66.7}, "LDA against r²SCAN+rVV10": {"on_each_member's_sign": {"agree": 2, "disagree": 0}, "on_each_pair's_order": {"agree": 1, "disagree": 0}, "mean_difference": 0.25, "mean_absolute_difference_as_percent_of_the_mean_size": 1.9, "mean_absolute_difference_in_changes_between_members_as_percent_of_their_mean_size": 16.7}}}, {"quantity": "the gap, in eV", "methods_and_checks": ["DFT in VASP at 0 K, in small ordered cells, from structures that the learned potential PET-MAD proposed. Each functional has its own relaxations, but for the hybrids and any G₀W₀, which are on the r²SCAN+rVV10 structures. Of the checks against measurements that bear on such cells, HSE06 passed 1 and missed none, as the members' records say. None was of a superlattice."], "members": [{"member": "CaO", "r²SCAN+rVV10": 4.48, "PBEsol": 3.91, "LDA": 3.8, "HSE06": 5.68, "dielectric-dependent hybrid": 6.66}, {"member": "ZnO", "r²SCAN+rVV10": 2.99, "PBEsol": 2.23, "LDA": 2.5, "HSE06": 4.17, "dielectric-dependent hybrid": 4.86}], "agreement": {"margin": 0.02, "all methods": {"on_each_member's_sign": {"agree": 2, "disagree": 0}, "on_each_pair's_order": {"agree": 1, "disagree": 0}}, "PBEsol against r²SCAN+rVV10": {"on_each_member's_sign": {"agree": 2, "disagree": 0}, "on_each_pair's_order": {"agree": 1, "disagree": 0}, "mean_difference": -0.665, "mean_absolute_difference_as_percent_of_the_mean_size": 17.8, "mean_absolute_difference_in_changes_between_members_as_percent_of_their_mean_size": 12.8}, "LDA against r²SCAN+rVV10": {"on_each_member's_sign": {"agree": 2, "disagree": 0}, "on_each_pair's_order": {"agree": 1, "disagree": 0}, "mean_difference": -0.585, "mean_absolute_difference_as_percent_of_the_mean_size": 15.7, "mean_absolute_difference_in_changes_between_members_as_percent_of_their_mean_size": 12.8}, "HSE06 against r²SCAN+rVV10": {"on_each_member's_sign": {"agree": 2, "disagree": 0}, "on_each_pair's_order": {"agree": 1, "disagree": 0}, "mean_difference": 1.19, "mean_absolute_difference_as_percent_of_the_mean_size": 31.9, "mean_absolute_difference_in_changes_between_members_as_percent_of_their_mean_size": 1.3}, "dielectric-dependent hybrid against r²SCAN+rVV10": {"on_each_member's_sign": {"agree": 2, "disagree": 0}, "on_each_pair's_order": {"agree": 1, "disagree": 0}, "mean_difference": 2.02, "mean_absolute_difference_as_percent_of_the_mean_size": 54.2, "mean_absolute_difference_in_changes_between_members_as_percent_of_their_mean_size": 20.8}}}]}